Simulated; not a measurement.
{"formula": "Ba4GaBi8", "space_group": "Pmm2", "property": "relaxed structure and formation energy", "method": {"name": "r²SCAN+rVV10", "program": "our DFT code"}, "notes": ["The values with spin–orbit coupling rest on a further run, with no atom moved. All the others leave it out. In our tests on six compounds, our DFT code and VASP differed by 0.01 eV per atom on average in the coupling's effect on the formation energy.", "The hull is built from a list of measured and predicted phases of these elements, in the same method. Most of those were relaxed by a learned potential and then loosely by DFT, which in a few left the potential's cell as it was.", "Without spin–orbit coupling, which lowers free atoms of Tl, Pb, Bi and Po, the cohesive energy is too high.", "The states at the Fermi level are averaged over about 0.1 eV.", "A label such as Ba1 counts that element's sites, in the structure's order.", "The formation energy is relative to bcc Ba, α-Ga and rhombohedral Bi.", "Our list of phases has no other structure of this formula, so none was compared."], "values": {"formation_energy_eV_per_atom": -0.706, "energy_above_hull_meV_per_atom": 57, "cohesive_energy_eV_per_atom": 3.19, "band_gap_eV": 0.0, "states_at_fermi_level_per_eV_per_atom": 0.38, "unenhanced_sommerfeld_coefficient_mJ_per_K2_per_mol_of_atoms": 0.9, "density_g_per_cm3": 8.22, "volume_Å3_per_atom": 35.61, "magnetic_order": "none", "formation_energy_with_spin_orbit_eV_per_atom": -0.722, "band_gap_with_spin_orbit_eV": 0.0, "states_at_fermi_level_with_spin_orbit_per_eV_per_atom": 0.4, "dimensions_of_bonding": 3, "is_polar": true, "nearest_neighbours_Å": {"Ga–Bi": 2.85, "Bi–Bi": 3.14, "Ba–Bi": 3.53, "Ba–Ga": 3.74}, "neighbours": {"Ba1": "10 Bi at 3.60 to 3.94 Å", "Ba2": "10 Bi at 3.53 to 3.73 Å", "Ba3": "10 Bi at 3.57 to 3.84 Å", "Ba4": "4 Ga at 3.74 Å and 10 Bi (8 at 3.79 to 3.92 and 2 at 4.45 Å)", "Ga": "5 Bi (2 at 2.85, 1 at 2.86 and 2 at 3.02 Å) and 4 Ba at 3.74 Å", "Bi1 and Bi8": "4 Bi at 3.49 Å and 4 Ba at 3.63 to 3.68 Å", "Bi2": "1 Ga at 2.86 Å, 2 Bi at 3.20 Å and 6 Ba (2 at 3.73 and 4 at 3.79 Å)", "Bi3 and Bi7": "2 Bi at 3.14 Å (98° apart) and 6 Ba at 3.57 to 3.94 Å", "Bi4 and Bi6": "2 Ga at 2.85 to 3.02 Å (112 to 116° apart), 4 Bi at 3.48 Å and 4 Ba at 3.66 to 3.92 Å", "Bi5": "2 Bi at 3.20 Å (95° apart) and 6 Ba (4 at 3.53 and 2 at 4.45 Å) [4 more Bi at 3.93 to 4.23 Å]"}, "lowest_mixture_of_other_formulas": [{"formula": "BaBi2", "space_group": "P2_1/m", "share_of_atoms": 0.808, "formation_energy_eV_per_atom": -0.817, "structure_is_by_analogy": true}, {"formula": "BaGa2Bi2", "space_group": "Pnma", "share_of_atoms": 0.192, "formation_energy_eV_per_atom": -0.536, "structure_is_by_analogy": true}], "energy_above_that_mixture_meV_per_atom": 57}, "structure": {"cell": {"a": 4.729, "b": 5.115, "c": 19.138}, "sites": [["Ba", "1a", 0, 0, 0], ["Ba", "1b", 0, 0.5, 0.4797], ["Ba", "1c", 0.5, 0, 0.1983], ["Ba", "1d", 0.5, 0.5, 0.6991], ["Ga", "1a", 0, 0, 0.7708], ["Bi", "1a", 0, 0, 0.3453], ["Bi", "1a", 0, 0, 0.6215], ["Bi", "1b", 0, 0.5, 0.1567], ["Bi", "1b", 0, 0.5, 0.8549], ["Bi", "1c", 0.5, 0, 0.5091], ["Bi", "1c", 0.5, 0, 0.8543], ["Bi", "1d", 0.5, 0.5, 0.0485], ["Bi", "1d", 0.5, 0.5, 0.3331]], "relaxed_in": "r²SCAN+rVV10", "before_relaxation": {"source": "a calculated one from the Alexandria database", "space_group": "Pmm2", "cell": {"a": 4.8, "b": 5.199, "c": 19.235}, "sites": [["Ba", "1a", 0, 0, 0], ["Ba", "1b", 0, 0.5, 0.4789], ["Ba", "1c", 0.5, 0, 0.1958], ["Ba", "1d", 0.5, 0.5, 0.6978], ["Ga", "1a", 0, 0, 0.7679], ["Bi", "1a", 0, 0, 0.3444], ["Bi", "1a", 0, 0, 0.617], ["Bi", "1b", 0, 0.5, 0.1587], ["Bi", "1b", 0, 0.5, 0.8534], ["Bi", "1c", 0.5, 0, 0.5022], ["Bi", "1c", 0.5, 0, 0.8527], ["Bi", "1d", 0.5, 0.5, 0.048], ["Bi", "1d", 0.5, 0.5, 0.332]]}}, "notes_on_the_results": {"notes": ["DFT reaches this structure both by itself and after a learned potential has taken the relaxation's first steps. No distortion of lower symmetry was looked for, except any that an order of spins or orbitals brings, so the crystal may be unstable against one.", "No lower state came from starting with parallel or opposed spins."], "on_the_method": {"known_error": "On compounds with a large volume per atom in our tests, it missed measured formation enthalpies by 0.06 eV per atom and volumes by 1.7% on average. Its competing phases and elements may have used any of our builds. Put on one zero, their energies agreed within 0.13 meV per atom in nine of ten, but about one magnetic run in fifty ended in another state."}}, "run_times": {"relaxation_and_ground_state": ["The learned potential PET-MAD, first guess at the structure, which DFT may not use (13 atoms): 9 s on 4 vCPUs (AMD EPYC).", "Our DFT code, r²SCAN+rVV10 single point, 4 runs (13 atoms): from 25 s (72 k-points, light settings) to 39 s (24 k-points, spin-polarised) on 4 vCPUs (AMD EPYC), summing to 2.2 min.", "Our DFT code, r²SCAN+rVV10 single point, 7 runs (spin-polarised, light settings): from 13 s (13 atoms, 72 k-points) to 31 s (26 atoms, 36 k-points) on 16 vCPUs (AMD EPYC), summing to 2.5 min.", "Our DFT code, r²SCAN+rVV10 relaxation, 3 runs (13 atoms): from 16 s (32 k-points, 6 steps) to 34 s (196 k-points, 4 steps) on 16 vCPUs (AMD EPYC), summing to 81 s.", "Our DFT code, r²SCAN+rVV10 single point with band energies (13 atoms, 98 k-points, bands at 126 k-points): 31 s on 16 vCPUs (AMD EPYC).", "Our DFT code, r²SCAN+rVV10 single point with density of states (13 atoms, 36 k-points, 288-point k-mesh for the density of states): 18 s on 16 vCPUs (AMD EPYC).", "Our DFT code, r²SCAN+rVV10+SOC single point with density of states (13 atoms, 36 k-points, 288-point k-mesh for the density of states): 58 s on 16 vCPUs (AMD EPYC).", "Together these used 99 vCPU-minutes."]}}